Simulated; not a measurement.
{"formula": "GdIn3", "space_group": "Pm-3m", "property": "relaxed structure and ground state", "method": {"name": "vdW-DF3-opt2", "program": "VASP 6.6.1", "in_general": "The crystal is relaxed with density functional theory in VASP, a plane-wave PAW code, using vdW-DF3-opt2, a nonlocal van der Waals functional, with spin. DFT starts from a learned potential's guess (PET-MAD or PET-OMat) where that lies near the starting structure, and from the starting structure too where the guess goes far. A few collinear magnetic orders are tried wherever a moment survives, and the relaxation keeps the starting symmetry unless such an order lowers it. All this is at 0 K, for perfectly ordered crystals, without zero-point energy, spin–orbit coupling or a Hubbard U. VASP gives the energies, forces and stresses, and our own optimiser moves the atoms and the cell, with the stress corrected for the finite cutoff."}, "structure": {"cell": {"a": 4.625}, "sites": [["Gd", "1a", 0, 0, 0], ["In", "3c", 0, 0.5, 0.5]], "relaxed_in": "vdW-DF3-opt2", "starting_structure": "a calculated one from the Materials Project", "before_relaxation": {"space_group": "Pm-3m", "cell": {"a": 4.639}, "sites": [["Gd", "1a", 0, 0, 0], ["In", "3c", 0, 0.5, 0.5]]}}, "values": {"volume_Å3_per_atom": 24.73, "density_g_per_cm3": 8.42, "formation_energy_eV_per_atom": -0.47, "band_gap_eV": 0.0, "magnetic_order": "antiferromagnetic", "net_spin_moment_μB_per_formula_unit": 0.0, "largest_atomic_spin_moment_μB": 7.0}, "notes_on_the_results": {"notes": ["Relaxed GdIn₃: space group Pm-3m, 4 atoms in the primitive cell, 24.73 Å³ per atom, 8.42 g/cm³", "Neighbours: Gd has 12 In at 3.27 Å [cuboctahedron]. In has 4 Gd at 3.27 Å and 8 In at 3.27 Å [cuboctahedron].", "Formation energy: −0.470 eV per atom, from hcp Gd (space group P6_3/mmc, antiferromagnetic in vdW-DF3-opt2, unlike the real metal) and tetragonal In (space group I4/mmm).", "Magnetism: antiferromagnetic, with no net moment. Spins are opposed in 1/3 of the Gd–Gd pairs at 4.62 Å and in 2/3 at 6.54 Å. The spins form alternating (100) layers, 4.6 Å apart. The moments within atomic spheres, whose radii are about 0.4 of each atom's shortest bond and so grow with it, are Gd ±7.00 μB.", "This is the lowest state found from four collinear starts. On the structure relaxed from parallel spins, rougher runs with fewer k-points give the states these energies in meV per Gd, by the share of Gd–Gd pairs that are opposed: this order (1/3 at 4.62 Å), −16.1; 2/3 at 4.62 Å, −15.1; parallel, 0; all at 4.62 Å, +0.2. With the full k-points, and relaxed only where that promised a gain, this state lies 13.4 meV per Gd below parallel spins. Relaxing this order promised next to no gain, so its structure is the one to which the parallel start relaxed.", "Band gap (vdW-DF3-opt2): none, so it is a metal. The density of states at the Fermi level, averaged over about 0.1 eV, is 0.58 per eV per atom."]}, "run_times": {"this_calculation": ["VASP, vdW-DF3-opt2 single point, 6 runs (spin-polarised): from 25 s (4 atoms, 54 k-points, light settings) to 4.9 min (8 atoms, 512 k-points) on 16 vCPUs (Intel Xeon), summing to 12 min.", "The learned potential PET-OMat, finite-difference Hessian to precondition DFT's relaxation, 2 runs (4 atoms): 6 to 10 s each on 4 vCPUs (AMD EPYC).", "VASP, vdW-DF3-opt2 relaxation, 2 runs (4 atoms, spin-polarised, 3 steps): 2.1 min (256 k-points) and 5.6 min (1,024 k-points) on 16 vCPUs.", "VASP, vdW-DF3-opt2 single point with band energies (8 atoms, 512 k-points, bands at 65 k-points, spin-polarised): 10 min on 16 vCPUs (Intel Xeon).", "Together these used 8.0 vCPU-hours."]}}